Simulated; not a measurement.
{"formula": "C18H18N4O10S2", "space_group": "P-1", "property": "band gap", "method": {"name": "HSE06, without phonons or spin–orbit coupling, but for the values that name the coupling", "program": "dft", "known_error": ""}, "notes": ["Coordinates of k are in the reciprocal axes of the conventional cell."], "values": {"band_gap_eV": 3.43, "gap_type": "indirect, but nearly direct", "valence_top_at": "zone-boundary point k = (0.5, 0, −0.5)", "conduction_bottom_at": "zone-boundary point k = (0.5, −0.5, 0)", "least_direct_gap_eV": 3.44, "least_direct_gap_at": "zone-boundary point k = (0.5, −0.5, 0)", "band_gap_with_spin_orbit_eV": 3.43}, "structure": {"cell": {"a": 5.381, "b": 9.076, "c": 10.466, "alpha": 96.99, "beta": 95.39, "gamma": 100.74}, "sites": [["C", "2i", 0.001, 0.3549, 0.0226], ["C", "2i", 0.1826, 0.5721, 0.9303], ["C", "2i", 0.1835, 0.4245, 0.9525], ["C", "2i", 0.2749, 0.6845, 0.4437], ["C", "2i", 0.2784, 0.1154, 0.5846], ["C", "2i", 0.2813, 0.7666, 0.3405], ["C", "2i", 0.2835, 0.1955, 0.4799], ["C", "2i", 0.4919, 0.7064, 0.5322], ["C", "2i", 0.4961, 0.1328, 0.6724], ["H", "2i", -0.1033, 0.1736, 0.1233], ["H", "2i", 0.1772, 0.1792, 0.0675], ["H", "2i", 0.1043, 0.6059, 0.4557], ["H", "2i", 0.107, 0.0389, 0.5992], ["H", "2i", 0.0889, 0.8768, 1.0352], ["H", "2i", 0.1132, 0.7534, 0.2714], ["H", "2i", 0.1193, 0.1841, 0.4084], ["H", "2i", 0.324, 0.6293, 0.8765], ["H", "2i", 0.3243, 0.3647, 0.9158], ["O", "2i", 0.2475, 0.9963, 0.1704], ["O", "2i", 0.2909, 0.5261, 0.6456], ["O", "2i", 0.3058, 0.886, 0.7606], ["O", "2i", 0.3287, 0.3544, 0.2768], ["O", "2i", 0.4174, 0.1217, 0.9125], ["N", "2i", -0.0017, 0.1999, 0.0466], ["N", "2i", 0.4841, 0.6207, 0.6415], ["S", "2i", 0.4902, 0.0273, 0.8051]], "relaxed_in": "r²SCAN+rVV10", "starting_structure": "a measured one from the Crystallography Open Database"}, "ground_state": {"method": "r²SCAN+rVV10", "program": "dft", "energy_above_hull_meV_per_atom": 325, "band_gap_eV": 2.5, "magnetic_order": "none"}, "notes_on_the_results": {"notes": ["Spin–orbit coupling doesn't change the gap in r²SCAN on this structure, and so is taken not to change HSE06's.", "The remaining notes are on the crystal's structure and ground state.", "Its volume ends 5% smaller than in the measured structure from which it began. The calculation leaves out thermal and zero-point expansion."]}, "run_times": {"this_property": ["HSE06 single point with band energies (52 atoms, 20 k-points, bands at 6 k-points): 24 s on 32 vCPUs (Intel Xeon).", "r²SCAN single point, 2 runs (52 atoms): 4 s (20 k-points) and 31 s (84 k-points) on 16 vCPUs.", "r²SCAN single point with band energies, 3 runs (52 atoms, 20 k-points): from 20 s (bands at 81 k-points) to 51 s (bands at 38 k-points) on 16 vCPUs (Intel Xeon), summing to 95 s.", "r²SCAN+SOC single point with band energies (52 atoms, 20 k-points, with a search for the band edges over many further k-points): 28 s on 16 vCPUs (Intel Xeon).", "Together these used 55 vCPU-minutes.", "Of these, the runs added for a study of the band edges with spin–orbit coupling (methods run: r²SCAN, r²SCAN+SOC) used 42 vCPU-minutes.", "A calculation may also rest on runs that weren't added for it."]}}